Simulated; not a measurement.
{"formula": "SrPd2Sn3", "space_group": "C2/m", "property": "relaxed structure and formation energy", "method": {"name": "r²SCAN", "program": "dft", "known_error": "On alloys and other crystals with few anions or none in our tests, it missed measured formation enthalpies by 0.05 eV per atom and volumes by 1.5% on average. Its competing phases and elements may have used any of our builds. Put on one zero, their energies agreed within 0.13 meV per atom in nine of ten, but about one magnetic run in fifty ended in another state."}, "notes": ["A learned potential took the relaxation's first steps, and DFT finished it. No distortion of lower symmetry was looked for, except any that an order of spins or orbitals brings, so the crystal may be unstable against one.", "The values with spin–orbit coupling rest on a further run, with no atom moved. All the others leave it out.", "The hull is built from a list of measured and predicted phases of these elements, in the same method. Most of those were relaxed by a learned potential and then loosely by DFT, which in a few left the potential's cell as it was.", "In our tests the cohesive energies of 22 transition metals missed by 0.4 eV per atom on average, and a compound carries its elements' errors in proportion.", "The states at the Fermi level are averaged over about 0.1 eV.", "A label such as Sr1 counts that element's sites, in the structure's order.", "The formation energy is relative to fcc Sr (ferromagnetic in r²SCAN, unlike the real metal; the moments lower that metal by about 8 meV per Sr atom), fcc Pd (ferromagnetic in r²SCAN, unlike the real metal; the moments lower that metal by about 10 meV per Pd atom) and grey Sn.", "Our list of phases has no other structure of this formula, so none was compared.", "r²SCAN puts grey tin, the reference for Sn, about 0.1 eV per atom too far below white tin, the metal (against the real difference in Mehl et al., arXiv:2010.07168). So a metal's formation energy can be about 0.1 eV too high for each Sn atom, as our fit to measured intermetallics also finds, with a wide scatter. That changes its energy above the hull only where elemental Sn is a competing phase."], "values": {"formation_energy_eV_per_atom": -0.595, "energy_above_hull_meV_per_atom": 57, "cohesive_energy_eV_per_atom": 3.89, "band_gap_eV": 0.0, "states_at_fermi_level_per_eV_per_atom": 0.33, "unenhanced_sommerfeld_coefficient_mJ_per_K2_per_mol_of_atoms": 0.78, "density_g_per_cm3": 7.72, "volume_Å3_per_atom": 23.53, "magnetic_order": "none", "formation_energy_with_spin_orbit_eV_per_atom": -0.59, "band_gap_with_spin_orbit_eV": 0.0, "states_at_fermi_level_with_spin_orbit_per_eV_per_atom": 0.33, "dimensions_of_bonding": 3, "is_polar": false, "nearest_neighbours_Å": {"Pd–Sn": 2.68, "Sr–Pd": 3.3, "Sr–Sn": 3.37}, "neighbours": {"Sr1": "6 Pd (2 at 3.30 and 4 at 3.45 Å) and 6 Sn (4 at 3.37 and 2 at 3.73 Å) [4 more Sn at 4.00 Å]", "Sr2": "11 Sn at 3.38 to 4.10 Å and 6 Pd (2 at 3.49, 2 at 3.59 and 2 at 3.62 Å)", "Pd1": "6 Sn (1 at 2.73, 3 at 2.79 and 2 at 2.87 Å) and 3 Sr (1 at 3.30 and 2 at 3.49 Å)", "Pd2": "7 Sn at 2.68 to 2.86 Å, 1 Pd at 3.13 Å and 2 Sr at 3.59 Å", "Pd3": "5 Sn at 2.69 to 3.06 Å, 1 Pd at 3.13 Å and 4 Sr (2 at 3.45 and 2 at 3.62 Å)", "Sn1": "4 Pd (2 at 2.75 and 2 at 3.06 Å), 4 Sn at 3.06 Å and 4 Sr at 3.71 Å", "Sn2": "4 Pd (2 at 2.69 and 2 at 2.83 Å), 3 Sn (1 at 3.05 and 2 at 3.06 Å) and 3 Sr (1 at 3.38, 1 at 3.73 and 1 at 3.83 Å) [2 more Sn at 3.52 Å]", "Sn3": "4 Pd (1 at 2.68, 1 at 2.79 and 2 at 2.86 Å), 5 Sn (1 at 3.05, 2 at 3.15 and 2 at 3.41 Å) and 2 Sr at 3.50 Å [1 more Sr at 4.10 Å]", "Sn4": "4 Pd (1 at 2.73, 1 at 2.75 and 2 at 2.87 Å), 3 Sn (1 at 3.04 and 2 at 3.38 Å) and 5 Sr (2 at 3.57, 2 at 4.00 and 1 at 4.01 Å)", "Sn5": "4 Pd (1 at 2.78, 2 at 2.79 and 1 at 2.80 Å), 5 Sn (1 at 3.04, 2 at 3.15 and 2 at 3.52 Å) and 3 Sr (2 at 3.37 and 1 at 3.63 Å)"}, "lowest_mixture_of_other_formulas": [{"formula": "Sr2Pd3Sn5", "space_group": "Ibam", "share_of_atoms": 0.833, "formation_energy_eV_per_atom": -0.682, "structure_is_from": "OQMD"}, {"formula": "PdSn", "space_group": "Pnma", "share_of_atoms": 0.167, "formation_energy_eV_per_atom": -0.503, "structure_is_from": "the Materials Project"}], "energy_above_that_mixture_meV_per_atom": 57}, "structure": {"cell": {"a": 17.833, "b": 4.477, "c": 11.275, "beta": 109.79}, "sites": [["Sr", "2a", 0, 0, 0], ["Sr", "4i", 0.1578, 0, 0.7012], ["Pd", "4i", 0.1965, 0, 0.123], ["Pd", "4i", 0.3613, 0, 0.5564], ["Pd", "4i", 0.4774, 0, 0.2184], ["Sn", "2d", 0, 0.5, 0.5], ["Sn", "4i", 0.0399, 0, 0.3468], ["Sn", "4i", 0.2166, 0, 0.3794], ["Sn", "4i", 0.3255, 0, 0.0444], ["Sn", "4i", 0.3742, 0, 0.8111]], "relaxed_in": "r²SCAN", "before_relaxation": {"source": "a calculated one from the Alexandria database", "space_group": "C2/m", "cell": {"a": 17.982, "b": 4.541, "c": 11.292, "beta": 109.8}, "sites": [["Sr", "2a", 0, 0, 0], ["Sr", "4i", 0.1587, 0, 0.7003], ["Pd", "4i", 0.1965, 0, 0.1239], ["Pd", "4i", 0.362, 0, 0.5561], ["Pd", "4i", 0.4752, 0, 0.2173], ["Sn", "2d", 0, 0.5, 0.5], ["Sn", "4i", 0.0384, 0, 0.3451], ["Sn", "4i", 0.216, 0, 0.3817], ["Sn", "4i", 0.3248, 0, 0.0433], ["Sn", "4i", 0.3756, 0, 0.812]]}}, "notes_on_the_results": {"notes": ["No lower state came from starting with parallel spins."]}, "run_times": {"relaxation_and_ground_state": ["The learned potential PET-MAD, first guess at the structure, which DFT may not use (18 atoms): 13 s on 4 vCPUs (AMD EPYC).", "r²SCAN single point (18 atoms, 24 k-points, spin-polarised): 13 s on 4 vCPUs (AMD EPYC).", "r²SCAN single point, 4 runs (18 atoms): from 13 s (96 k-points, light settings) to 28 s (96 k-points, spin-polarised, light settings) on 16 vCPUs, summing to 81 s.", "r²SCAN relaxation (18 atoms, 108 k-points, 6 steps): 35 s on 16 vCPUs (Intel Xeon).", "r²SCAN single point with band energies (18 atoms, 108 k-points, bands at 138 k-points): 55 s on 16 vCPUs (Intel Xeon).", "r²SCAN single point with density of states (18 atoms, 60 k-points, 480-point k-mesh for the density of states): 59 s on 16 vCPUs (Intel Xeon).", "r²SCAN+SOC single point with density of states (18 atoms, 60 k-points, 480-point k-mesh for the density of states): 1.9 min on 16 vCPUs (Intel Xeon).", "Together these used 93 vCPU-minutes."]}}